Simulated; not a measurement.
{"formula": "Sr2Pd2Al", "space_group": "Fdd2", "property": "orbital make-up of the electronic states", "method": {"name": "r²SCAN, with Löwdin's projections of the states", "program": "our DFT code", "known_error": "In our tests on 61 crystals, our DFT code and VASP agreed within 0.05 eV on a centre and 1 point on a share nine times in ten, but another choice of orbitals often changes a share by 10 to 60% of itself, and typically moves a centre by 0.1 eV, or by 0.3 for an early metal's d and 0.7 for a metal's p."}, "notes": ["Our DFT code projects the states on free atoms' orbitals, made orthogonal by Löwdin's method, and our own script averages over energy, so counts and shares are approximate.", "A shell's centre is the mean energy of the middle 80% of its filled states, over all its element's atoms, and its marks are the means around their 10% and 90% points. Its count includes its share of the bonds, so a formally empty shell has one too.", "Energies are from the Fermi level, and states are counted down to −12 eV, or −17 for Al 3p. A shell may have gaps between its marks, so its centre is a mean and needn't be a level. Weight in a distant band can pull a mark far out, and the centre too.", "Densities of states are of both spins, and are converged to about 5%, except beside narrow peaks and in dips. Those at the Fermi level are averaged over about 0.1 eV, so beside a steep edge they take in its tail.", "The rest of the states lies in shells that aren't named, such as most elements' outer s, or in no orbital, as between the atoms. Most metals' empty p shells aren't projected on, so their neighbours' counts and shares take in part of that weight.", "The empty d shell of Sr is projected on for the shares, and not for the counts.", "The d shell of Sr is wide enough to take in part of the neighbours' states, so its weight at the Fermi level can be too high."], "values": {"filled_shells": {"Pd 4d": {"electrons_per_atom": 9.6, "centre_eV": -3.08, "lower_mark_eV": -3.9, "upper_mark_eV": -2.3}, "Al 3p": {"electrons_per_atom": 2.7, "centre_eV": -2.04, "lower_mark_eV": -4.1, "upper_mark_eV": -0.2}}, "states_at_the_fermi_level_per_eV_per_atom": 0.54, "mean_states_per_eV_per_atom_in_ranges_from_the_fermi_level": {"−1.5 to 0 eV": 0.42, "−0.3 to 0 eV": 0.59, "0 to 0.3 eV": 0.44, "0 to 1.5 eV": 0.56}, "shares_at_the_fermi_level_percent": {"Al 3p": 40, "Sr 4d": 31, "Pd 4d": 15, "the rest": 15}, "states_at_the_fermi_level_per_eV_per_atom_of_its_element": {"Sr 4d": 0.42, "Pd 4d": 0.19, "Al 3p": 1.06}}, "structure": {"cell": {"a": 10.397, "b": 15.705, "c": 6.043}, "sites": [["Sr", "16b", 0.0819, 0.2008, 0], ["Pd", "16b", 0.0898, 0.1283, 0.4913], ["Al", "8a", 0, 0, 0.2783]], "relaxed_in": "r²SCAN", "starting_structure": "a measured one from the Crystallography Open Database"}, "ground_state": {"method": "r²SCAN", "program": "our DFT code", "energy_above_hull_meV_per_atom": 0, "magnetic_order": "none"}, "notes_on_the_results": {"notes": ["Within 1.5 eV of the Fermi level the density of states, per eV and atom and averaged over about 0.1 eV, is highest (0.89) at +0.85 eV. Within 1.5 eV of the Fermi level it is lowest (0.19) at +0.50 eV."]}, "run_times": {"this_property": ["Our DFT code, r²SCAN single point with density of states, 2 runs (10 atoms, 7×7×7 k-mesh, 13×13×13 k-mesh for the density of states): 58 s each on 16 vCPUs (AMD EPYC).", "Of these, the runs added for the analysis of the shells used 15 vCPU-minutes.", "Of these, the runs added for the analysis of the Fermi level used 15 vCPU-minutes."]}}